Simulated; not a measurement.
{"property": "capture of carriers at a defect's level", "host": "α-quartz SiO₂", "formula": "SiO2", "space_group": "P3_221", "defect": "Ga on a site of Si next to an interstitial Na", "symbol": "Ga_Si–Na_i", "level": "(+1/0)", "series": ["Capture at the levels of Ga_Si–Na_i in α-quartz SiO₂", "Capture at the (+1/0) level of Ga_Si in α-quartz SiO₂, alone and with a neighbouring defect", "Capture at the (+1/0) level of Na_i in α-quartz SiO₂, alone and with a neighbouring defect"], "method": "Every value is calculated by DFT, and not measured, in our plane-wave PAW DFT code. Each is under its method's name: the screened hybrid HSE06; DD-r²SCAN, which is r²SCAN with a share of 1/ε∞ = 0.417 of unscreened exact exchange; the middle-range hybrid HISS; or plain r²SCAN, whose gap is too narrow. The cell has 144 sites, on r²SCAN's lattice, with one mean-value k-point and smooth cutoffs centred on 510 eV (HSE06 and HISS) and 540 eV (DD-r²SCAN and r²SCAN). Each charge's start came from a search of many sites, shapes and spins in r²SCAN and HSE06, on an earlier build. HSE06 relaxed those starts. To find two states that a downhill path joins, one charge's structure is then given the other charge and relaxed. Each method relaxed both states at those spins, and followed each along the line through the minima, with closed shells kept unpolarised. Lower electronic states were searched for at both minima's structures, and not at the other points. The points take a looser SCF tolerance than the default, which moved a test's energy by under 0.2 meV. Where the carrier leaves its orbital on the defect, the difference of the two curves is extended as a straight line. Levels have Kumagai and Oba's correction (Phys. Rev. B 89, 195205), and count from that method's own band edges. The ions beyond the cell are added, as a second vibration that a point charge displaces, to the relaxation energies, Huang–Rhys factors, light, barriers and cross-sections. Cross-sections follow Alkauskas, Yan and Van de Walle (Phys. Rev. B 90, 075202), on each method's anharmonic curves. All take HSE06's electron–phonon coupling with the bands within 26 meV of the edge, uncorrected for the cell's charge, and a point charge's Sommerfeld factor at HSE06's harmonic mean mass. That analysis is by our own code. There is no spin–orbit coupling, dispersion term, vibrational entropy or narrowing of the gap by vibrations.", "lab_check": {"result": "This kind missed most of the marks that were set before it was compared with measurements. Only its levels passed. The figures are HSE06's, mostly for Si, Ge and GaN, and no gate oxide or silicon nitride was checked.", "levels": "Passed in HSE06 and DD-r²SCAN, and missed in the other two. 55 of 57 were found, and missed by 0.13 eV on average (10% of the gap), and by up to 0.67. DD-r²SCAN's missed by 0.13, HISS's by 0.18 and r²SCAN's by 0.28. Differences within a host missed by 0.14 eV, which is 90% of their mean size, though those over 0.2 eV had the right sign in 93% of pairs. The only three in oxides (Ga₂O₃ and ZnO) were all about 0.4 eV too shallow (34 to 71% of their depth). HSE06's gaps of GaN and AlN are 8% too narrow, and the other hybrids' 5 to 16% too wide. Oxides' gaps may be further off.", "relaxation_energies": "Missed. 20 were too large by 0.17 eV on average (53% of the measured mean), as an offset and not a factor, and the other hybrids' were larger still. In GaN about 0.07 eV of that comes from how the measured ones are defined. Changes within a host were good to 28%, and those over 0.1 eV had the right sign in 96% of pairs. Ten phonon energies were 37% too low, largely as they leave out the ions beyond the cell.", "light": "Missed. All 16 energies were too low, by 0.45 eV on average (17%; DD-r²SCAN's missed by 12% and HISS's by 11%) and by up to 1.3 in ZnO, though changes over 0.2 eV within a host all had the right sign. Ten widths in GaN were within 11% on average, but their order was unreliable.", "cross_sections": "Missed badly. 30 of 44 got a value. The 16 that release under three times their relaxation energy were off by a median factor of 10, and by up to 10⁵. The other 14 were off by a median factor of about 6,000, and by up to 10¹⁰ or more, nearly all too low, as were all 7 at attractive centres.", "barriers": "Missed. The cross-sections' own had a value for only 11, which missed by 0.02 eV on average, or as much as their size. Of the 16 classical barriers on the curves, 8 were under 0.1 eV, and the rest were 0.12 to 2.3 eV. So a high barrier or a small cross-section here doesn't show that the real capture is slow."}, "known_error": "A random sample, of 69 levels of 25 defects, was repeated in HSE06 in a cell about twice as large, at one k-point. In gaps over 2 eV the levels moved by 0.3% of the gap on average, the relaxation energies by 1.5% of their mean and the barriers by 5% of theirs. In narrower gaps those were 1.3%, 7% and 27%, the last mostly in a few cases. Cross-sections typically moved under twofold, but at worst by over 10⁵ (in Ge). By the later, fuller set of those repeats, about one in nine distances between the minima, and one in seven Huang–Rhys factors, moved by 10% or more. Searching 26 crossings in all coordinates changed their barriers by about 20% of their mean, and lowered 5 by over 0.1 eV. In a small cell, VASP's HSE06 repeated 172 sums of the two relaxation energies to 0.3% of their mean in the wider gaps, and to 0.5% in the narrower. In one more it ended in another electronic state, and was 55% higher. A barrier that rests on an extended curve is rough. Searching 61 defects again, with three times the random moves, found a lower state at 7 of their 183 stable charges (4%).", "definitions": "Q is the mass-weighted distance along the straight line from the higher charge's minimum (x = 0) to the lower's (x = 1). A charge's relaxation energy is its energy at the other's structure above its own minimum. Its phonon energy is from the cell's curvature along Q about that minimum, and its Huang–Rhys factor counts the phonons in its relaxation. A barrier on the curves is the least classical energy at which the two states meet, with the carrier at its band's edge. Tunnelling or a crossing off the line can make a real activation energy far lower, and a repulsive centre's field adds to it. Marcus's is (released − λ)²/4λ, for the mean relaxation energy λ, where the two are within twofold. A capture is inverted if it releases more than the final charge's relaxation energy. Light's energies are vertical ones, between the level and that band's edge. They're given where they lie in the gap and both charges keep the carrier on the defect, and don't show that it glows. A width is at half height, for a Gaussian. It takes one vibration along the line for all those in the cell, and so is narrower than they would give wherever soft and stiff ones both take part. A cross-section is for direct capture by many phonons alone, into one final structure, and is the coefficient over √(3kT/m), with the density-of-states mass. It leaves out capture through excited or hydrogen-like states, other vibrations, Auger capture and light, so a real one can be far larger. The carrier is taken to be in its band, though many oxides trap holes by themselves. A host's atom between the sites, with an empty site beside it, has sometimes just swung aside by about 1 Å, with its bonds whole. A small v is a vacancy.", "notes_with_values_in_HSE06_unless_they_name_another_method": ["Some of these results are doubtful; see the notes after them."], "band_gap_eV": {"HSE06": 7.82, "DD-r²SCAN": 10.58, "HISS": 8.97, "r²SCAN": 6.61}, "level_above_valence_band_eV": {"HSE06": 0.48, "DD-r²SCAN": 2.21, "HISS": 1.08, "r²SCAN": -0.06}, "distance_between_the_minima_u½Å": {"HSE06": 2.27, "DD-r²SCAN": 2.38, "HISS": 2.37, "r²SCAN": 1.05}, "longest_move_of_an_atom_Å": {"HSE06": 0.17, "DD-r²SCAN": 0.19, "HISS": 0.18, "r²SCAN": 0.09}, "part_of_each_relaxation_energy_from_ions_beyond_the_cell_eV": 0.33, "states": [{"charge": 1, "net_spin_μB": 1, "structure_in_HSE06": "One Ga lies 0.35 Å from a 4-fold site of Si, with 4 O at 1.74 to 1.94 Å. One Na lies between the sites, with 6 O at 2.17 to 2.60 Å. Those two atoms are 2.88 Å apart.", "relaxation_is_a_rough_one_from_an_extended_curve_in": "HSE06 and r²SCAN", "relaxation_energy_eV": {"HSE06": 0.96, "DD-r²SCAN": 1.55, "HISS": 1.4, "r²SCAN": 0.46}, "phonon_energy_meV": {"HSE06": 36, "DD-r²SCAN": 40, "HISS": 40, "r²SCAN": 30}, "Huang_Rhys_factor": {"HSE06": 20.0, "DD-r²SCAN": 33.0, "HISS": 30.0, "r²SCAN": 7.1}}, {"charge": 0, "net_spin_μB": 0, "structure_in_HSE06": "One Ga lies 0.39 Å from a 4-fold site of Si, with 4 O at 1.77 to 1.85 Å. One Na lies between the sites, with 6 O at 2.15 to 2.68 Å. Those two atoms are 2.88 Å apart.", "relaxation_energy_eV": {"HSE06": 1.49, "DD-r²SCAN": 1.76, "HISS": 1.72, "r²SCAN": 0.53}, "phonon_energy_meV": {"HSE06": 46, "DD-r²SCAN": 50, "HISS": 49, "r²SCAN": 39}, "Huang_Rhys_factor": {"HSE06": 28.0, "DD-r²SCAN": 31.0, "HISS": 31.0, "r²SCAN": 7.8}}], "electron_capture": {"reaction": "Ga_Si–Na_i(+1) + e⁻ → Ga_Si–Na_i(0)", "centre": "attractive", "energy_released_eV": {"HSE06": 7.35, "DD-r²SCAN": 8.37, "HISS": 7.9, "r²SCAN": 6.67}, "barrier_rests_on_an_extended_curve_in": "r²SCAN", "barrier_on_the_curves_eV": {"HSE06": "over 2.5", "DD-r²SCAN": "over 2.5", "HISS": "over 2.5", "r²SCAN": "over 2.5"}, "Marcus's_barrier_eV": {"HSE06": "over 2.5", "DD-r²SCAN": "over 2.5", "HISS": "over 2.5", "r²SCAN": "over 2.5"}, "emitted_light_eV": {"HSE06": 5.86, "DD-r²SCAN": 6.61, "HISS": 6.18, "r²SCAN": 6.14}, "its_width_at_0_K_eV": {"HSE06": 0.72, "DD-r²SCAN": 0.76, "HISS": 0.75, "r²SCAN": 0.53}, "absorbed_light_that_frees_the_carrier_eV": {"DD-r²SCAN": 9.92}, "doubts_on_the_cross_section": "In HSE06 the capture releases over three times its relaxation energy, where one vibration gives far too little, and other routes usually take over. An attractive centre often captures much faster through its hydrogen-like states.", "direct_multiphonon_cross_section_at_300_K_cm²": {"HSE06": "under 1e-24", "DD-r²SCAN": "under 1e-24", "HISS": "under 1e-24", "r²SCAN": "under 1e-24"}, "in_HSE06": {"coupling_eV_per_u½Å": 0.02, "coupling_taken_at": "Ga_Si–Na_i(+1)", "Sommerfeld_factor_at_300_K": 25.0}}, "hole_capture": {"reaction": "Ga_Si–Na_i(0) + h⁺ → Ga_Si–Na_i(+1)", "centre": "neutral", "energy_released_eV": {"HSE06": 0.48, "DD-r²SCAN": 2.21, "HISS": 1.08, "r²SCAN": -0.06}, "barrier_rests_on_an_extended_curve_in": "HSE06, DD-r²SCAN, HISS and r²SCAN", "barrier_on_the_curves_eV": {"HSE06": 0.09, "DD-r²SCAN": 0.09, "HISS": 0.03}, "Marcus's_barrier_eV": {"HSE06": 0.11, "DD-r²SCAN": 0.05, "HISS": 0.04, "r²SCAN": 0.16}, "emitted_light_eV": {"DD-r²SCAN": 0.66}, "absorbed_light_that_frees_the_carrier_eV": {"HSE06": 1.97, "DD-r²SCAN": 3.97, "HISS": 2.8, "r²SCAN": 0.47}, "direct_multiphonon_cross_section_at_300_K_cm²": {"HSE06": 1.4e-15, "DD-r²SCAN": 2.2e-15, "HISS": 5.5e-15, "r²SCAN": 1.1e-17}, "its_range_among_the_hybrids_in_decades": 0.6, "in_HSE06": {"coupling_eV_per_u½Å": 0.025, "coupling_taken_at": "Ga_Si–Na_i(+1)", "Sommerfeld_factor_at_300_K": 1.0, "coefficient_at_300_K_cm³_per_s": 8.2e-09, "cross_section_cm²": {"150 K": 1.6e-15, "450 K": 1.5e-15}, "its_activation_energy_near_300_K_eV": 0.0}}, "agreement_between_methods": {"the_level_lies": {"in the gap's lower half": "HSE06, DD-r²SCAN and HISS", "outside the gap": "r²SCAN"}, "the_lower_barrier_on_the_curves_is": {"the hole's": "HSE06, DD-r²SCAN, HISS and r²SCAN"}, "the_electron's_capture_is": {"inverted": "HSE06, DD-r²SCAN, HISS and r²SCAN"}, "the_hole's_capture_is": {"not inverted": "HSE06, HISS and r²SCAN", "inverted": "DD-r²SCAN"}, "range_of_λ_among_the_hybrids_as_percent_of_its_mean": 29}, "atoms_in_HSE06": {"orbital_that_takes_the_carrier": "By Löwdin's projections at x = 0.5 and one k-point, which can make like atoms differ, it has 64% on O4 (mostly p), 10% on O8 (mostly p), 7% on O9 (mostly p) and 5% on O2 (mostly p), and 5% on the half of the atoms that is furthest from the defect.", "bonds_and_near_distances_that_change_most_Å_from_+1_to_0": ["O4–Ga1 1.936 → 1.777", "Si1–O4 1.695 → 1.582", "O6–Na1 2.597 → 2.683", "O5–Na1 2.574 → 2.649", "O2–Na1 2.312 → 2.254", "O2–Ga1 1.802 → 1.848"], "columns": "atom | place at x = 0, in Å from the defect's middle | move to x = 1, in Å | moments at x = 0 and 1, in μB | Bader charges likewise", "nearest_atoms": ["Ga1 | 0.58 1.27 -0.34 | 0.16 0.00 0.05 | 0.01 0.00 | 2.05 2.06", "Na1 | -0.58 -1.27 0.34 | 0.02 0.03 -0.09 | 0.00 0.00 | 0.88 0.88", "O1 | 0.18 2.80 -1.09 | -0.04 -0.04 0.04 | 0.00 0.00 | -1.50 -1.53", "O2 | 0.68 -0.24 -1.31 | -0.06 0.03 -0.07 | 0.02 0.00 | -1.53 -1.56", "O3 | -0.40 0.75 1.09 | 0.00 -0.02 -0.03 | 0.01 0.00 | -1.54 -1.57", "O4 | 2.32 1.50 0.47 | 0.06 -0.07 -0.10 | 0.78 0.00 | -0.90 -1.53", "O5 | -2.27 -0.65 2.17 | -0.01 0.00 -0.01 | 0.00 0.00 | -1.68 -1.68", "O6 | 0.52 -2.35 2.43 | 0.02 0.01 0.01 | 0.00 0.00 | -1.68 -1.68", "Si1 | 3.19 0.67 1.66 | -0.04 0.06 -0.10 | 0.02 0.00 | 3.33 3.34", "O7 | -0.25 3.61 -3.53 | 0.01 -0.02 0.03 | 0.00 0.00 | -1.67 -1.68", "O8 | 3.19 1.75 2.83 | 0.01 -0.05 0.03 | 0.07 0.00 | -1.62 -1.68", "O9 | 4.55 0.37 0.90 | 0.10 0.04 0.13 | 0.05 0.00 | -1.63 -1.67"]}, "curves_in_HSE06": {"columns": "x | Q in u½Å | the cell's energy in eV above its own minimum, of Ga_Si–Na_i(+1) | of Ga_Si–Na_i(0). Brackets mark a point that the curve leaves out, as one charge's electrons are changing their state there or before it, and a dash one that wasn't obtained.", "points": ["-1.82 | -4.13 | 2.596 | 7.458", "-1.33 | -3.01 | 1.394 | 5.335", "-0.86 | -1.95 | 0.596 | 3.602", "-0.42 | -0.96 | 0.145 | 2.222", "0.00 | 0.00 | 0.000 | 1.157", "0.25 | 0.57 | 0.049 | 0.672", "0.50 | 1.13 | 0.189 | 0.309", "0.75 | 1.70 | 0.376 | 0.080", "1.00 | 2.27 | (0.537) | 0.000", "1.33 | 3.02 | (0.779) | 0.153", "1.66 | 3.75 | – | 0.614", "1.98 | 4.48 | – | 1.413", "2.31 | 5.22 | – | 2.613"]}, "host_crystal": {"primitive_cell_Å": ["4.9192 0.0000 0.0000", "-2.4596 4.2602 0.0000", "0.0000 0.0000 5.4160"], "supercell_matrix": [[-2, 1, 0], [-2, -3, 0], [2, 1, 2]], "nearest_image_Å": 13, "means_over_directions_in_r²SCAN": {"optical_permittivity": 2.4, "static_permittivity": 4.5, "mean_longitudinal_optical_phonon_meV": 124}, "masses_of_one_band_and_valley_in_HSE06": {"electron": {"density_of_states": 0.49, "harmonic_mean": 0.49}, "hole": {"density_of_states": 4.2, "harmonic_mean": 3.0}}}, "notes_on_the_results": {"notes_with_values_in_HSE06_unless_they_name_another_method": ["This Ga_Si–Na_i(+1) lies 0.05 eV above the lowest that was found at that charge. The level between the two charges' lowest states is at 0.53 eV from the valence band's edge.", "When the lowest Ga_Si–Na_i(+1) was given an electron, it relaxed to a state 0.11 eV above the lowest Ga_Si–Na_i(0).", "In HISS the carrier changes its orbital on the defect between the minima. The curves keep to one orbital, so barriers beyond that change are less sure.", "In r²SCAN the level lies outside the gap, so one of the two charges would give up its carrier to a band.", "A level that involves a strongly relaxed state can depend on the cell. "]}, "run_times": ["HSE06 relaxation and search for lower electronic states in our DFT code, 4 runs (145 atoms): 18 to 41 s each on one H100.", "HSE06 in our DFT code: both charges' relaxations, the points of both curves, and the searches for lower electronic states (145 atoms): 130 s on one H100.", "HSE06 relaxation of the perfect supercell, and band edges in the primitive cell, in our DFT code (144 atoms): 15 s on one H200.", "HSE06 electron–phonon couplings with the band edges in our DFT code (145 atoms): 118 s on one H100.", "DD-r²SCAN in our DFT code: both charges' relaxations, the points of both curves, and the searches for lower electronic states (145 atoms): 211 s on one H100.", "DD-r²SCAN relaxation of the perfect supercell, and band edges in the primitive cell, in our DFT code (144 atoms): 14 s on one H200.", "HISS in our DFT code: both charges' relaxations, the points of both curves, and the searches for lower electronic states (145 atoms): 249 s on one H100.", "HISS relaxation of the perfect supercell, and band edges in the primitive cell, in our DFT code (144 atoms): 24 s on one H200.", "r²SCAN in our DFT code: both charges' relaxations, the points of both curves, and the searches for lower electronic states (145 atoms): 640 s on 32 vCPUs (AMD EPYC 9755).", "r²SCAN relaxation of the perfect supercell, and band edges in the primitive cell, in our DFT code (144 atoms): 10 s on 32 vCPUs (AMD EPYC)."]}